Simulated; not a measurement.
{"formula": "AgRuO4", "space_group": "P-1", "property": "refractive index and optical absorption", "method": {"name": "r²SCAN by independent particles, moved to HSE06's gap, without excitons, local fields, phonons or spin–orbit coupling", "program": "dft", "known_error": "We have no test on magnets, and in our tests on 54 other crystals with direct gaps over 1.2 eV, it missed the refractive index measured below the gap by 3% on average."}, "notes": ["Local fields, which are strong in an O–O pair, would lower the index most along its bond, and can halve the birefringence.", "The onsets share the error of HSE06's gap. In our one test on a magnet of a 4d or 5d metal HSE06's gap was about 2 eV wider than the measured one, and in 44 magnetic insulators of 3d metals it missed by 0.7 eV on average.", "Coordinates of k are in the reciprocal axes of the conventional cell.", "The remaining notes are on the crystal's structure and ground state.", "r²SCAN can choose the wrong magnetic order, or give one to a crystal that really has none."], "caution": "Some of these results are doubtful; see the notes after them.", "values": {"refractive_index_at_long_wavelengths": 3.67, "electronic_permittivity": 13.5, "refractive_index_at_589_nm": 2.74, "refractive_index_at_589_nm_by_polarisation": {"at 39° from b": 1.87, "at 17° from c": 3.02, "at 40° from a": 3.71}, "birefringence_at_long_wavelengths": 1.075, "birefringence_at_589_nm": 1.837, "abbe_number": null, "onset_of_direct_absorption_at_1_per_μm_eV": 1.31, "onset_above_band_gap_eV": 0.03, "onset_of_direct_absorption_at_10_per_μm_eV": 1.39, "direct_absorption_at_589_nm_per_μm": 52, "efficiency_of_an_ideal_solar_cell_0.5_μm_thick_by_direct_absorption_percent": 32.5}, "structure": {"cell": {"a": 4.906, "b": 5.379, "c": 6.427, "alpha": 68.25, "beta": 74.35, "gamma": 88.49}, "sites": [["Ag", "2i", 0.146, 0.3538, 0.296], ["Ru", "2i", 0.2961, 0.0986, 0.832], ["O", "2i", -0.0021, 0.1627, 0.0928], ["O", "2i", 0.1991, 0.3788, 0.6229], ["O", "2i", 0.4252, 0.7666, 0.0898], ["O", "2i", 0.4381, -0.0006, 0.4131]], "relaxed_in": "r²SCAN", "starting_structure": "a calculated one from the Alexandria database"}, "ground_state": {"method": "r²SCAN", "program": "dft", "energy_above_hull_meV_per_atom": 49, "magnetic_order": "antiferromagnetic"}, "notes_on_the_results": {"notes": ["Every transition is moved up by 0.87 eV, which makes the least direct gap 1.31 eV, as in HSE06. The band gap in HSE06 is 1.29 eV, and without phonons nothing is absorbed between the two.", "The transition across r²SCAN's least direct gap, at the zone-boundary point k = (0, 0.5, 0.5), is weak: its Kane energy 2|p|²/m is 0.20 eV, as a mean over polarisations. No transition at that point up to 3.0 eV higher has a mean Kane energy of 1 eV. But absorption is strong just above that gap, so the transition across the least direct gap doesn't describe the edge.", "The polarisations' onsets lie close together: their spread, from where one reaches 1 per μm to where all do, is 0.06 eV.", "Up to 8 eV, the mean ε₂, smoothed by 0.1 eV, has peaks of 24 at 1.7 eV and 5.3 at 5.6 eV.", "Light of 589 nm lies above the direct gap, so the index there is the real part of a complex one, which we haven't tested and which can change fast with the wavelength. The mean index doesn't rise from 656 nm to 486, where it is 3.51 and 2.58, so it has no Abbe number.", "Sunlight (AM1.5G) offers 36.1 mA/cm² above the band gap of 1.29 eV, of which a film 500 nm thick on a mirror, with no reflection at its front, absorbs 35.6. With only the radiative loss of a perfect absorber with that gap, a film's efficiency would be 32.5%. That is as uncertain as the absorption near the edge.", "The shift exceeds the gap that it corrects, so the strength of the absorption near the edge is uncertain. Where that absorption is strong, the index is uncertain too, even at long wavelengths. In a magnet one shift for all transitions is crude, and those within an ion's own shell, which colour many such crystals, are missing.", "HSE06 can hold up moments and open a false gap in a compound of a 4d or 5d metal that is really a metal, as many ruthenates and molybdates are.", "The remaining notes are on the crystal's structure and ground state.", "Another structure of this formula, one from the Materials Project in space group I4_1/a, lies 32 meV per atom below the crystal.", "Without a U, the gap in r²SCAN of a compound with moments on an open d shell can be several times too narrow.", "The ground state leaves out spin–orbit coupling, which is strong on Ru, and can change or remove the moments, and with them the order and any gap."]}, "run_times": {"this_property": ["HSE06 single point with band energies (12 atoms, 48 k-points, bands at 11 k-points, spin-polarised): 98 s on 16 vCPUs (Intel Xeon).", "r²SCAN single point with independent-particle optics (12 atoms, 280 k-points, 104 bands, k·p interpolation between the k-points, spin-polarised): 2.5 min on 16 vCPUs (Intel Xeon).", "r²SCAN single point with independent-particle optics (12 atoms, 280 k-points, 1 k-point for the optics, 25 empty bands, spin-polarised): 83 s on 16 vCPUs (Intel Xeon).", "Together these used 89 vCPU-minutes."]}}